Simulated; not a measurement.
{"formula": "AmOF", "space_group": "R-3m", "property": "altermagnetism and spin splitting", "method": {"name": "r²SCAN", "program": "dft", "known_error": "Its classing of a given order agreed with a second analysis for all 137 antiferromagnets in our tests, so it is as sure as the calculated order and structure."}, "notes": ["In the calculated order, spins are opposed in all of the Am–Am pairs at 3.72 Å and in none at 3.95 Å. The real crystal's pattern can be another.", "The values leave out spin–orbit coupling.", "The remaining notes are on the crystal's structure and ground state.", "Nearly all the compounds of Am from which the hull is built are copies of like elements' compounds, so a missing competing phase is likelier than usual.", "A partly filled 5f shell has several states in r²SCAN, and a calculation can end in one that is up to 0.1 eV per atom above the lowest, with another gap and another ranking of the magnetic orders. In our tests against measurement, r²SCAN bound trivalent americium too weakly, by about 0.8 eV for each Am atom, and tetravalent by 0.4. So it can make americium divalent where it really isn't.", "The moments on americium are the spins alone, without the orbital moment. In trivalent americium, the usual kind, the orbital moment cancels the spin, so americium may really have no moment.", "r²SCAN puts the filled 5f levels of americium too high and the empty ones too low, so the real gap may be much wider than r²SCAN's, as it was by 1.5 to 2 eV in our tests of three dioxides.", "The ground state's two gaps alone don't show whether spin–orbit coupling has inverted the bands.", "With spin–orbit coupling a gap in r²SCAN is usually too narrow, unless the bands are inverted, so it needn't be nearer the real one than the gap without.", "r²SCAN can choose the wrong magnetic order, or give one to a crystal that really has none."], "values": {"is_altermagnet": false, "largest_spin_moment_within_a_sphere_μB": 5.41}, "structure": {"cell": {"a": 3.95, "c": 19.601}, "sites": [["Am", "6c", 0, 0, 0.2415], ["O", "6c", 0, 0, 0.1231], ["F", "6c", 0, 0, 0.3705]], "relaxed_in": "r²SCAN", "starting_structure": "a guess, made by putting other elements into another crystal's structure, with its cell estimated from like compounds, by learned potentials and a fit to DFT's volumes"}, "ground_state": {"method": "r²SCAN", "program": "dft", "energy_above_hull_meV_per_atom": 0, "magnetic_order": "antiferromagnetic"}, "notes_on_the_results": {"notes": ["It isn't an altermagnet, since an inversion takes one spin's atoms to the other's, which makes the two spins' bands the same at every k-point. None of the orders that were searched is one."]}}